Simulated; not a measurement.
{"formula": "NdSe2", "space_group": "P2_1/c", "property": "dielectric response", "method": {"name": "r²SCAN perturbation theory for the field, and r²SCAN+rVV10 finite displacements for the vibrations, at 0 K", "program": "our DFT code", "known_error": "In our tests against measurements, in r²SCAN, electronic permittivities of main-group and closed-shell compounds were typically 4% too high (65 crystals), and static ones from 20 to 40 were 16% off (20, mostly measured at room temperature), but no tested crystal had 4f in the core without being an oxide."}, "notes": ["The indices and the reflectance, at normal incidence, hold well below the gap and above the vibrations, and the polarisability is by Clausius and Mossotti's relation. A single permittivity is a mean over directions, and the single index and the reflectance follow from the mean electronic permittivity. The principal indices are listed lowest first, and the birefringence is their spread.", "Tensors have x along a and y in the plane of a and b, and a Born tensor is that of the atom at its site's listed position, with a row for each direction of the field. An element's sites are numbered in the structure's order.", "The listed frequencies are harmonic, at Γ and transverse, with each degenerate set given once. Stability away from Γ wasn't calculated.", "The remaining notes are on the crystal's structure and ground state.", "Nd is calculated as trivalent, with its 4f electrons held in the core, so their moment and levels are left out. Its PAW file is pslibrary's, regenerated with an added f projector that was set by agreement with VASP."], "caution": "Some of these results are doubtful; see the notes after them.", "values": {"static_permittivity": 32.0, "electronic_permittivity": 12.7, "ionic_permittivity": 19.3, "refractive_index": 3.57, "principal_refractive_indices": [2.907, 3.618, 4.074], "birefringence": 1.167, "reflectance_below_the_gap": 0.316, "electronic_polarisability_Å3_per_formula_unit": 14.1, "static_permittivity_tensor": [[16.0, 0, -1.4], [0, 28.1, 0], [-1.4, 0, 52.0]], "electronic_permittivity_tensor": [[8.45, 0, 0.02], [0, 13.1, 0], [0.02, 0, 16.6]], "born_charges_e": [{"site": "Nd", "mean": 4.13, "tensor": [[4.24, 0.3, 0.07], [-0.11, 4.06, 0.42], [0.06, -0.07, 4.1]]}, {"site": "Se1", "mean": -2.7, "tensor": [[-2.19, -0.03, -0.01], [0.1, -2.9, -0.04], [-0.02, -0.18, -3.0]]}, {"site": "Se2", "mean": -1.44, "tensor": [[-2.04, -0.24, -0.06], [-0.19, -1.17, -2.25], [-0.04, -3.2, -1.1]]}], "infrared_active_frequencies_cm-1": [50, 72, 85, 90, 98, 110, 113, 115, 136, 148, 151, 156, 157, 163, 180], "permittivity_that_each_adds": [7.78, 1.23, 0.23, 0.19, 1.27, 1.84, 1.45, 0.5, 0.07, 0.12, 2.13, 1.43, 0.94, 0.02, 0.1], "other_optical_frequencies_cm-1": [66, 66, 82, 85, 118, 127, 138, 139, 143, 155, 160, 162, 164, 176, 180, 182, 210, 210], "highest_polar_longitudinal_frequency_cm-1": 204}, "structure": {"cell": {"a": 8.479, "b": 4.178, "c": 8.383, "beta": 90.11}, "sites": [["Nd", "4e", 0.2255, 0.2216, 0.3733], ["Se", "4e", 0.1318, 0.7434, 0.1252], ["Se", "4e", 0.498, 0.6826, 0.3822]], "relaxed_in": "r²SCAN+rVV10", "starting_structure": "a calculated one from the Materials Project"}, "ground_state": {"method": "r²SCAN+rVV10", "program": "our DFT code", "energy_above_hull_meV_per_atom": 0, "magnetic_order_without_4f_moments": "none"}, "notes_on_the_results": {"notes": ["The least direct gap is only 0.83 eV in r²SCAN+rVV10, whose gaps are usually too narrow, so the electronic permittivity and the figures that grow with it may be too large. In our tests r²SCAN's ε∞ was 7% above measurement in GaAs, but 29% in Cu₂O, whose band edge has d states.", "Of the 19.3 that the ions add to the mean permittivity, 7.78 comes from the vibration at 50 cm⁻¹ (kinetic energy 68% Se and 32% Nd), 2.13 from that at 151 cm⁻¹ (52% Nd and 48% Se) and 1.84 from that at 110 cm⁻¹ (98% Se). The polar vibrations' mean frequency, weighted by what each adds and taken over inverse squares, is 69 cm⁻¹.", "The lowest optical vibration's kinetic energy is 68% Se and 32% Nd, and the highest one's 99% Se.", "With so narrow a gap the electronic permittivity can be far off.", "The structure's symmetry forbids piezoelectricity.", "The remaining notes are on the crystal's structure and ground state.", "Learned potentials relaxed some other structures of this formula and put them higher, and DFT didn't calculate them, so one may still be lower.", "In r²SCAN+rVV10, a gap as narrow as this crystal's is often half the real one, or less."]}, "run_times": {"this_property": ["Our DFT code, r²SCAN+rVV10 finite-difference Γ-point phonons with their ground state (12 atoms, 72 k-points): 10 min on 16 vCPUs (Intel Xeon).", "Our DFT code, r²SCAN DFPT permittivity and Born charges with their ground state (12 atoms, 72 k-points, 144-point k-mesh for the field's response in a reduced basis): 3.8 min on 16 vCPUs (Intel Xeon).", "Our DFT code, r²SCAN DFPT permittivity and Born charges with their ground state (12 atoms, 300 k-points, 3,168-point k-mesh for the field's response in a reduced basis): 21 min on 32 vCPUs (Intel Xeon).", "Together these used 15 vCPU-hours."]}}